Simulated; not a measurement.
{"formula": "Ca3ScZn4", "space_group": "P4/mmm", "property": "relaxed structure and formation energy", "method": {"name": "r²SCAN", "program": "dft", "known_error": "On alloys and other crystals with few anions or none in our tests, it missed measured formation enthalpies by 0.05 eV per atom and volumes by 1.5% on average. Its competing phases and elements may have used any of our builds. Put on one zero, their energies agreed within 0.13 meV per atom in nine of ten, but about one magnetic run in fifty ended in another state."}, "notes": ["A learned potential took the relaxation's first steps, and DFT finished it. No distortion of lower symmetry was looked for, except any that an order of spins or orbitals brings, so the crystal may be unstable against one.", "The hull is built from a list of measured and predicted phases of these elements, in the same method. Most of those were relaxed by a learned potential and then loosely by DFT, which in a few left the potential's cell as it was.", "In our tests the cohesive energies of 22 transition metals missed by 0.4 eV per atom on average, and a compound carries its elements' errors in proportion.", "The states at the Fermi level are averaged over about 0.1 eV.", "A label such as Ca1 counts that element's sites, in the structure's order.", "The formation energy is relative to fcc Ca, hcp Sc (ferromagnetic in r²SCAN, unlike the real metal; the moments lower that metal by about 40 meV per Sc atom) and hcp Zn.", "Our list of phases has no other structure of this formula, so none was compared."], "structure": {"cell": {"a": 3.55, "c": 14.378}, "sites": [["Ca", "1a", 0, 0, 0], ["Ca", "2g", 0, 0, 0.2608], ["Sc", "1b", 0, 0, 0.5], ["Zn", "2h", 0.5, 0.5, 0.1282], ["Zn", "2h", 0.5, 0.5, 0.4003]], "relaxed_in": "r²SCAN", "before_relaxation": {"source": "a calculated one from the Alexandria database", "space_group": "P4/mmm", "cell": {"a": 3.574, "c": 14.456}, "sites": [["Ca", "1a", 0, 0, 0], ["Ca", "2g", 0, 0, 0.2611], ["Sc", "1b", 0, 0, 0.5], ["Zn", "2h", 0.5, 0.5, 0.13], ["Zn", "2h", 0.5, 0.5, 0.3994]]}}, "values": {"formation_energy_eV_per_atom": -0.264, "energy_above_hull_meV_per_atom": 26, "cohesive_energy_eV_per_atom": 2.28, "band_gap_eV": 0.0, "states_at_fermi_level_per_eV_per_atom": 0.6, "unenhanced_sommerfeld_coefficient_mJ_per_K2_per_mol_of_atoms": 1.41, "density_g_per_cm3": 3.91, "volume_Å3_per_atom": 22.65, "magnetic_order": "none", "dimensions_of_bonding": 3, "is_polar": false, "nearest_neighbours_Å": {"Zn–Zn": 2.87, "Sc–Zn": 2.89, "Ca–Zn": 3.11}, "neighbours": {"Ca1": "8 Zn at 3.11 Å and 4 Ca at 3.55 Å", "Ca2": "8 Zn (4 at 3.15 and 4 at 3.21 Å), 1 Sc at 3.44 Å and 4 Ca at 3.55 Å", "Sc": "8 Zn at 2.89 Å, 2 Ca at 3.44 Å and 4 Sc at 3.55 Å", "Zn1": "8 Ca (4 at 3.11 and 4 at 3.15 Å)", "Zn2": "1 Zn at 2.87 Å, 4 Sc at 2.89 Å and 4 Ca at 3.21 Å"}, "lowest_mixture_of_other_formulas": [{"formula": "CaZn", "space_group": "Pnma", "share_of_atoms": 0.75, "formation_energy_eV_per_atom": -0.252, "structure_is_by_analogy": true}, {"formula": "ScZn", "space_group": "Pm-3m", "share_of_atoms": 0.25, "formation_energy_eV_per_atom": -0.407, "structure_is_from": "the Materials Project"}], "energy_above_that_mixture_meV_per_atom": 26}, "notes_on_the_results": {"notes": ["No lower state came from starting with parallel or opposed spins. The first, coarse run had moments, which died in the relaxation."]}, "run_times": {"relaxation_and_ground_state": ["The learned potential PET-MAD, first guess at the structure, which DFT may not use (8 atoms): 13 s on 4 vCPUs (AMD EPYC).", "r²SCAN single point, 11 runs: from 8 s (8 atoms, 196 k-points, light settings) to 27 s (16 atoms, 98 k-points, spin-polarised, light settings) on 4 vCPUs (AMD EPYC), summing to 2.7 min.", "r²SCAN single point (16 atoms, 128 k-points, spin-polarised, light settings): 11 s on 16 vCPUs (AMD EPYC).", "r²SCAN relaxation, 2 runs (8 atoms, 256 k-points, spin-polarised, 5 steps): 16 to 18 s each on 16 vCPUs (AMD EPYC).", "r²SCAN single point with band energies (8 atoms, 256 k-points, bands at 141 k-points): 7 s on 16 vCPUs (AMD EPYC).", "Together these used 26 vCPU-minutes."]}}